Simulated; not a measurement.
{"formula": "Al3BC", "space_group": "P6_3/mmc", "property": "band gap under pressure", "method": {"name": "r²SCAN, from cells of slightly less and more volume with the shape and atoms relaxed, at 0 K", "program": "dft", "known_error": "In our tests of r²SCAN on nine mostly stiff crystals without moments, the gap's dE/d ln V was on average 1.0 eV from the measured one and its dE/dP 7 meV per GPa, though a soft crystal's error per GPa can be many times that."}, "caution": "Some of these results are doubtful; see the notes after them.", "values": {"gap_slope_with_pressure_meV_per_GPa": 2.5, "gap_slope_with_log_volume_eV": -0.38, "least_direct_gap_slope_with_log_volume_eV": null, "hydrostatic_bulk_modulus_GPa": 153}, "structure": {"cell": {"a": 3.486, "c": 11.474}, "sites": [["Al", "2b", 0, 0, 0.25], ["Al", "4f", "1/3", "2/3", 0.0757], ["B", "2a", 0, 0, 0], ["C", "2c", "1/3", "2/3", 0.25]], "relaxed_in": "r²SCAN", "starting_structure": "a calculated one from the Materials Project"}, "ground_state": {"method": "r²SCAN", "program": "dft", "energy_above_hull_meV_per_atom": 8, "band_gap_eV": 0.7, "magnetic_order": "none"}, "notes_on_the_results": {"notes": ["With 2% less and more volume (steps of 0.02 in ln V), and the shape and atoms relaxed, the pressure changes by +3.18 and −2.94 GPa, which is a bulk modulus of 153 GPa. Each 1% of volume changes a by 0.32% and c by 0.36%.", "The r²SCAN gap changes by +7 meV when squeezed and by −8 meV when stretched, so dE/d ln V is −0.38 eV and dE/dP is 2.5 meV per GPa.", "The least direct gap changes by +105 meV when squeezed and by −118 meV when stretched. Those make no single slope. The squeezed side alone gives a dE/d ln V of −5.25 eV and the stretched side −5.89, and neither counts as a result.", "A slope of under 1 eV in the volume is within the method's error, so even its sign is unsure.", "The remaining notes are on the crystal's structure and ground state.", "The crystal lies 8 meV per atom above another structure of this formula, one from our own calculations in space group Pnma.", "At its size, the gap in r²SCAN is typically 20 to 40% too narrow, by our tests, and can be under half the real one."]}, "run_times": {"this_property": ["r²SCAN relaxation in a fixed cell, 5 runs (10 atoms, 484 k-points): from 5 s (1 step) to 7 s (3 steps) on 16 vCPUs (AMD EPYC), summing to 31 s.", "r²SCAN single point with band energies, 3 runs (10 atoms, 243 k-points): from 8 s to 9 s (both of those: bands at 45 k-points) on 4 vCPUs (AMD EPYC), summing to 25 s.", "Together these used 9.9 vCPU-minutes."]}}